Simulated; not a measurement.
{"formula": "(NH4)2C6O8N6", "space_group": "C2/m", "property": "spin–orbit splittings at the band edges", "method": {"name": "r²SCAN with spin–orbit coupling", "program": "dft", "known_error": "In our tests on 11 semiconductors with no atom heavier than tellurium, r²SCAN's split-off energies were typically 5% under the measured ones (in Carrier and Wei, arXiv:cond-mat/0403409), while its gaps are usually too narrow, and its spin splittings have had only one test against measurement (Sakano et al., arXiv:1205.3005)."}, "notes": ["The bands, and so the gap, were made self-consistent with spin–orbit coupling, with no atom moved.", "The crystal has an inversion, which with time reversal keeps every level twofold, so no band's spins are split.", "Coordinates of k are in the reciprocal axes of the conventional cell."], "caution": "The crystal's structure or ground state is in some doubt; see the notes after the results.", "structure": {"cell": {"a": 12.098, "b": 9.772, "c": 5.105, "beta": 114.48}, "sites": [["C", "4g", 0, 0.0731, 0], ["C", "8j", 0.0795, 0.1098, 0.8693], ["H", "4i", 0.2449, 0, 0.6521], ["H", "4i", 0.3958, 0, 0.7839], ["H", "8j", 0.1814, 0.413, 0.5162], ["O", "8j", 0.0586, 0.3424, 0.8246], ["O", "8j", 0.1845, 0.2421, 0.683], ["N", "4i", 0.1261, 0, 0.7958], ["N", "4i", 0.3189, 0, 0.598], ["N", "8j", 0.109, 0.2389, 0.7909]], "relaxed_in": "r²SCAN+rVV10", "starting_structure": "a measured one from the Crystallography Open Database"}, "values": {"r²SCAN_gap_without_the_coupling_eV": 1.13, "r²SCAN_gap_with_the_coupling_eV": 1.13, "valence_top_at": "zone-boundary point k = (1, 0, −0.5)", "conduction_bottom_at": "zone-boundary point k = (1, 0, 0)", "valence_spin_splitting_meV": 0, "valence_spin_splitting_coefficient_α_eV_Å": 0, "conduction_spin_splitting_meV": 0, "conduction_spin_splitting_coefficient_α_eV_Å": 0}, "ground_state": {"method": "r²SCAN+rVV10", "program": "dft", "energy_above_hull_meV_per_atom": 527, "magnetic_order": "none"}, "notes_on_the_results": {"notes": ["Without the coupling, neither edge is a threefold level that lies clear of the other bands, so no split-off energy is given.", "The remaining notes are on the crystal's structure and ground state.", "Its volume ends 5% smaller than in the measured structure from which it began. The calculation leaves out thermal and zero-point expansion.", "In our tests on crystals of molecules, so narrow a gap in r²SCAN+rVV10 was typically 25 to 40% narrower than HSE06's, which may itself be too narrow."]}, "run_times": {"this_property": ["r²SCAN single point (30 atoms, 36 k-points): 10 s on 4 vCPUs (Intel Xeon).", "r²SCAN single point (30 atoms, 144 k-points): 7 s on 16 vCPUs (AMD EPYC).", "r²SCAN single point with band energies, 3 runs (30 atoms, 36 k-points): from 3 s (bands at 17 k-points) to 10 s (bands at 108 k-points) on 16 vCPUs (AMD EPYC), summing to 20 s.", "r²SCAN+SOC single point with band energies (30 atoms, 36 k-points, with a search for the band edges over many further k-points): 14 s on 16 vCPUs (AMD EPYC).", "Together these used 12 vCPU-minutes."]}}